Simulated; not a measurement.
{"series": "On chlorides, heavier halides and chlorinated surfaces, Hacac hands one acac to a metal atom, and leaves with one of the surface's halogen atoms", "what_changes": "the surface", "about": "These values are gathered from the members' own records, and the series may have further members that aren't given here. A pair of members is compared in the methods that have both. The methods disagree on it if two put it in opposite orders, each by more than any stated margin, and it's otherwise too close to tell if one is within that margin. Signs are counted likewise. A percentage is null where the mean size is within the margin. Agreement between methods doesn't show that they're right.", "quantities": [{"quantity": "the barrier from the lowest earlier minimum on the surface to the saddle, in eV"}, {"quantity": "the largest rise on the whole way from the reactants to the products, any desorption included, in eV", "methods_and_checks": ["A model of a step in thermal atomic layer etching. Materials and reagents are varied systematically, so this pair needn't be a known or workable etch. A star marks what is bound to the surface. Each gas is the one written molecule, though some would condense or form dimers, as those of Al and Ga do strongly. Plane-wave PAW DFT on slabs in the DFT code, with no zero-point terms. A learned potential proposed the structures, r²SCAN+rVV10 converged them, and any other method is a single point on those. This sort missed our check against the temperatures at which chlorosilanes begin to exchange Cl for F on fluoride powders, which tests only an order. Over 14 cases, the path's highest point over the free reagent in r²SCAN+rVV10 put 16 of 22 like pairs (73%) in the measured order, where the mark was 75% and chance gives 50%. No other reagent or sort of surface was tested. Si(CH₃)₄, which doesn't react, lay above SiCl₄ on 5 of the 5 fluorides that have both values, where the mark was 5 of 6. No single step's measured barrier was found. RPBE has no dispersion term, so can put a state that dispersion binds, as it does a large adsorbed molecule, far too high. The methods' agreement is therefore also counted without it. A search with twice the effort and another seed led DFT to a highest saddle or a product over 0.1 eV lower in 8 of 28 repeated cases (by up to 1.19 eV), and to another sort of outcome in 3. On bare oxides alone, it found a lower one in 4 of 7. "], "members": [{"member": "CoCl₂(10-14)", "note": "Cl* + Hacac → acac* + HCl. acac is acetylacetonate. H goes to a bridging Cl of the same Co atom. In r²SCAN+rVV10 this path's own products lie 0.4 eV above the saddle. Its path ends far above the lowest product."}, {"member": "CoCl₂(10-14) with one added CoCl₂ unit", "note": "Cl* + Hacac → acac* + HCl. acac is acetylacetonate. H goes to a terminal Cl of the same Co atom. No path was converged up to one of its minima, so a higher saddle may lie there. Its starting surface lies 0.1 eV above its lowest form. HSE06-D3(BJ) is less sure here. Its own record lists a doubt.", "r²SCAN+rVV10": 0.77, "HSE06-D3(BJ)": 0.84, "rev-vdW-DF2": 0.83, "RPBE": 0.81}, {"member": "CuCl(110)", "note": "Cl* + Hacac → acac* + HCl. acac is acetylacetonate. H goes to a bridging Cl of the same Cu atom. In r²SCAN+rVV10 this path's own products lie 0.4 eV above the saddle. Its path ends far above the lowest product."}, {"member": "CuCl₂(001)", "note": "Cl* + Hacac → acac* + HCl. acac is acetylacetonate. H goes to a bridging Cl of the same Cu atom. The path starts with the metal atom's site already opened, whose barrier is unknown. No path was converged up to one of its minima, so a higher saddle may lie there. In r²SCAN+rVV10 another proposed path, which the kept run didn't follow, has a saddle 0.7 eV lower. A rearrangement probably hides the desorption's cost, so it may be far too low. HSE06-D3(BJ), RPBE and rev-vdW-DF2 are less sure here. Its own record lists a doubt.", "r²SCAN+rVV10": 1.86, "HSE06-D3(BJ)": 2.06, "rev-vdW-DF2": 1.63, "RPBE": 1.92}, {"member": "GaN(0001), with three Cl for every four top Ga atoms", "note": "Cl* + Hacac → acac* + HCl. acac is acetylacetonate. H goes to a terminal Cl that isn't bonded to that Ga atom. The path starts after a move of one of the surface's Cl, whose barrier is unknown. A rearrangement probably hides the desorption's cost, so it may be far too low. Its own record lists a doubt.", "r²SCAN+rVV10": 0.84, "HSE06-D3(BJ)": 0.92, "rev-vdW-DF2": 1.24, "RPBE": 2.89, "ωB97M-V": 0.7}, {"member": "LaCl₃(10-10)", "note": "Cl* + Hacac → acac* + HCl. acac is acetylacetonate. H goes to a bridging Cl of the same La atom. In r²SCAN+rVV10 this path's own products lie 0.2 eV above the saddle. In r²SCAN+rVV10 another proposed path, which wasn't followed, has a saddle 0.3 eV lower. Its own record lists a doubt.", "r²SCAN+rVV10": 1.09, "HSE06-D3(BJ)": 1.09, "rev-vdW-DF2": 0.96, "RPBE": 0.64, "ωB97M-V": 1.19}, {"member": "MgCl₂(10-14)", "note": "Cl* + Hacac → acac* + HCl. acac is acetylacetonate. H goes to a bridging Cl of the same Mg atom. Its own record lists a doubt.", "r²SCAN+rVV10": 1.18, "HSE06-D3(BJ)": 1.16, "rev-vdW-DF2": 1.09, "RPBE": 1.1, "ωB97M-V": 1.14}, {"member": "NiCl₂(10-14)", "note": "Cl* + Hacac → acac* + HCl. acac is acetylacetonate. H goes to a bridging Cl of the same Ni atom. A learned potential found a lower route with no saddle. The path also pulls the metal atom from its site. In r²SCAN+rVV10 this path's own products lie 0.4 eV above the saddle. No path was converged up to one of its minima, so a higher saddle may lie there. Its path ends far above the lowest product."}, {"member": "chlorinated monoclinic HfO₂(-111), with 9.2 Cl per nm²", "note": "Cl* + Hacac → acac* + HCl. acac is acetylacetonate. H goes to a terminal Cl that isn't bonded to that Hf atom. A learned potential found a lower route with no saddle. No path was converged up to one of its minima, so a higher saddle may lie there. In r²SCAN+rVV10 another proposed path, which the kept run didn't follow, has a saddle 0.3 eV lower. It's on the prepared surface, which can rebuild to a lower form. Its own record lists a doubt.", "r²SCAN+rVV10": 1.36, "HSE06-D3(BJ)": 1.39, "rev-vdW-DF2": 1.26, "RPBE": 1.9, "ωB97M-V": 1.46}, {"member": "α-PdCl₂(110)", "note": "Cl* + Hacac → acac* + HCl. acac is acetylacetonate. H goes to a bridging Cl of the same Pd atom. In r²SCAN+rVV10 this path's own products lie 0.2 eV above the saddle. Its path ends far above the lowest product."}, {"member": "δ-ZnCl₂(100)", "note": "Cl* + Hacac → acac* + HCl. acac is acetylacetonate. H goes to a bridging Cl of the same Zn atom. A learned potential found a lower route with no saddle. In r²SCAN+rVV10 this path's own products lie 0.1 eV above the saddle. Its path ends far above the lowest product."}], "agreement": {"margin": 0.03, "all methods but RPBE": {"on_each_member's_sign": {"agree": 6, "disagree": 0}, "on_each_pair's_order": {"agree": 11, "disagree": 3, "too_close_to_tell": 1}}, "all methods": {"on_each_member's_sign": {"agree": 6, "disagree": 0}, "on_each_pair's_order": {"agree": 8, "disagree": 6, "too_close_to_tell": 1}}, "HSE06-D3(BJ) against r²SCAN+rVV10": {"on_each_member's_sign": {"agree": 6, "disagree": 0}, "on_each_pair's_order": {"agree": 15, "disagree": 0}, "mean_difference": 0.06, "mean_absolute_difference_as_percent_of_the_mean_size": 5.6, "mean_absolute_difference_in_changes_between_members_as_percent_of_their_mean_size": 19.4}, "rev-vdW-DF2 against r²SCAN+rVV10": {"on_each_member's_sign": {"agree": 6, "disagree": 0}, "on_each_pair's_order": {"agree": 12, "disagree": 2, "too_close_to_tell": 1}, "mean_difference": -0.015, "mean_absolute_difference_as_percent_of_the_mean_size": 14.2, "mean_absolute_difference_in_changes_between_members_as_percent_of_their_mean_size": 52.5}, "ωB97M-V against r²SCAN+rVV10": {"on_each_member's_sign": {"agree": 4, "disagree": 0}, "on_each_pair's_order": {"agree": 5, "disagree": 1}, "mean_difference": 0.005, "mean_absolute_difference_as_percent_of_the_mean_size": 8.5, "mean_absolute_difference_in_changes_between_members_as_percent_of_their_mean_size": 52.1}, "RPBE against r²SCAN+rVV10": {"on_each_member's_sign": {"agree": 6, "disagree": 0}, "on_each_pair's_order": {"agree": 9, "disagree": 5, "too_close_to_tell": 1}, "mean_difference": 0.36, "mean_absolute_difference_as_percent_of_the_mean_size": 45.4, "mean_absolute_difference_in_changes_between_members_as_percent_of_their_mean_size": 202.5}}}, {"quantity": "the saddle's energy from the gas, in eV"}, {"quantity": "the adsorption energy, in eV"}, {"quantity": "the reaction energy, in eV"}]}